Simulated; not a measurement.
{"formula": "ScInGeBr6", "space_group": "P312", "property": "orbital make-up of the electronic states", "method": {"name": "r²SCAN+rVV10, with Löwdin's projections of the states", "program": "our DFT code", "known_error": "In our tests on 61 crystals, our DFT code and VASP agreed within 0.05 eV on a centre and 1 point on a share nine times in ten, but another choice of orbitals often changes a share by 10 to 60% of itself, and typically moves a centre by 0.1 eV, or by 0.3 for an early metal's d and 0.7 for a metal's p."}, "notes": ["Our DFT code projects the states on free atoms' orbitals, made orthogonal by Löwdin's method, and our own script averages over energy, so counts and shares are approximate.", "A shell's centre is the mean energy of the middle 80% of its filled states, over all its element's atoms, and its marks are the means around their 10% and 90% points. Its count includes its share of the bonds, so a formally empty shell has one too.", "Energies are from the valence-band top, and states are counted down to −17 eV. A shell may have gaps between its marks, so its centre is a mean and needn't be a level. Weight in a distant band can pull a mark far out, and the centre too.", "The shares of the highest filled and the lowest empty state are means over any states that are degenerate with them. Those within 0.3 eV can differ, since a flatter band nearby can outweigh that state.", "The rest of the states lies in shells that aren't named, such as most elements' outer s, or in no orbital, as between the atoms. Most metals' empty p shells aren't projected on, so their neighbours' counts and shares take in part of that weight.", "The d shell of Sc is wide enough to take in part of the neighbours' states, so its weight in the filled states can be too high.", "These states are calculated without spin–orbit coupling, which would split Br 4p and In 5p.", "The remaining notes are on the crystal's structure and ground state.", "The gap of a halide in r²SCAN+rVV10 is typically 25 to 35% too narrow, by our tests."], "structure": {"cell": {"a": 7.046, "c": 6.833}, "sites": [["Sc", "1a", 0, 0, 0], ["In", "1d", "1/3", "2/3", 0.5], ["Ge", "1e", "2/3", "1/3", 0], ["Br", "6l", 0.3196, 0.0301, 0.2277]], "relaxed_in": "r²SCAN+rVV10", "starting_structure": "a calculated one from the Alexandria database"}, "values": {"filled_shells": {"Sc 3d": {"electrons_per_atom": 1.6, "centre_eV": null, "lower_mark_eV": null, "upper_mark_eV": -1.3}, "In 5s": {"electrons_per_atom": 1.9, "centre_eV": -2.4, "lower_mark_eV": -4.9, "upper_mark_eV": -0.3}, "In 5p": {"electrons_per_atom": 0.8, "centre_eV": null, "lower_mark_eV": null, "upper_mark_eV": -2.1}, "Ge 4s": {"electrons_per_atom": 2.0, "centre_eV": -6.48, "lower_mark_eV": -9.2, "upper_mark_eV": -0.7}, "Ge 4p": {"electrons_per_atom": 1.6, "centre_eV": null, "lower_mark_eV": null, "upper_mark_eV": -2.5}, "Br 4p": {"electrons_per_atom": 5.3, "centre_eV": -2.77, "lower_mark_eV": -4.3, "upper_mark_eV": -1.5}}, "shares_within_0.3_eV_of_the_valence_band_top_percent": {"Br 4p": 48, "In 5s": 36, "Ge 4s": 7, "Sc 3d": 5, "Ge 4p": 2, "the rest": 3}, "shares_within_0.3_eV_of_the_conduction_band_bottom_percent": {"Sc 3d": 84, "Br 4p": 7, "Ge 4p": 3, "In 5p": 3, "the rest": 2}, "shares_of_the_highest_filled_state_percent": {"Br 4p": 50, "In 5s": 30, "Ge 4s": 12, "Sc 3d": 6, "the rest": 3}, "shares_of_the_lowest_empty_state_percent": {"Sc 3d": 84, "In 5p": 7, "Ge 4p": 3, "Br 4p": 3, "the rest": 2}}, "ground_state": {"method": "r²SCAN+rVV10", "program": "our DFT code", "energy_above_hull_meV_per_atom": 121, "magnetic_order": "none"}, "notes_on_the_results": {"notes": ["Part of Sc 3d lies far down, among the s bands, which pull its lower mark down to −9.9 eV, and can pull its centre too, which comes out at −3.15 eV, so neither is given as a value.", "Part of In 5p lies far down, among the s bands, which pull its lower mark down to −15.0 eV, and can pull its centre too, which comes out at −5.30 eV, so neither is given as a value.", "Part of Ge 4p lies far down, among the s bands, which pull its lower mark down to −14.5 eV, and can pull its centre too, which comes out at −4.87 eV, so neither is given as a value."]}, "run_times": {"this_property": ["Our DFT code, r²SCAN+rVV10 single point with density of states (9 atoms, 4×4×4 k-mesh, 648-point k-mesh for the density of states): 19 s on 16 vCPUs (Intel Xeon)."]}}